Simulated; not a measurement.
{"formula": "Mg2NF", "space_group": "R-3m", "property": "effective masses", "method": {"name": "r²SCAN without spin–orbit coupling or phonons, as the bare bands' conductivity masses, averaged over each edge's carriers at 300 K", "program": "The DFT code and BoltzTraP2 26.3.1", "known_error": "In our tests against HSE06 with spin–orbit coupling, r²SCAN's mean masses were 8% off for the electrons of 12 semiconductors and 13% off for the holes of nine, which were mostly too light."}, "notes": ["A carrier's mass is the harmonic mean over directions.", "The distance to the next band is the least at one k-point, among the states within 0.1 eV of the edge.", "Values are capped at 50 mₑ. A heavier mass is only rough, and the interpolation's noise can make it far too light.", "The remaining notes are on the crystal's structure and ground state.", "The gap in r²SCAN is typically 20 to 30% too narrow, by our tests."], "structure": {"cell": {"a": 3.156, "c": 15.281}, "sites": [["Mg", "6c", 0, 0, 0.2668], ["N", "3a", 0, 0, 0], ["F", "3b", 0, 0, 0.5]], "relaxed_in": "r²SCAN", "starting_structure": "a calculated one from the Alexandria database"}, "values": {"electron_mass_mₑ": 0.34, "electron_masses_by_direction_mₑ": {"in the ab plane": 0.39, "along c": 0.26}, "electron_density_of_states_mass_mₑ": 0.33, "effective_density_of_conduction_states_at_300_K_per_cm3": 4.8e+18, "conduction_bottom_at": "Γ", "distance_to_the_next_conduction_band_eV": "over 5", "hole_mass_mₑ": 1.8, "hole_masses_by_direction_mₑ": {"in the ab plane": 1.2, "along c": "over 50"}, "hole_density_of_states_mass_mₑ": 5.7, "effective_density_of_valence_states_at_300_K_per_cm3": 3.4e+20, "valence_top_at": "Γ", "distance_to_the_next_valence_band_eV": 0.0}, "ground_state": {"method": "r²SCAN", "program": "dft", "energy_above_hull_meV_per_atom": 104, "magnetic_order": "none"}, "notes_on_the_results": {"notes": ["Electrons, whose edge lies at Γ: 0.39 mₑ in the ab plane and 0.26 along c, with a harmonic mean of 0.34. Their density-of-states mass, with all bands and valleys, is 0.33 mₑ. At the edge's own wavevector, the next band lies 5.62 eV higher. Among the states within 0.1 eV of the edge, that vertical distance falls to about 5.53 eV.", "Holes, whose edge lies at Γ: 1.21 mₑ in the ab plane and 110 along c, with a harmonic mean of 1.81. Their density-of-states mass, with all bands and valleys, is 5.67 mₑ. Two bands meet at the edge, to within 5 meV.", "The remaining notes are on the crystal's structure and ground state.", "Another structure of this formula, one from the Materials Project in space group I4_1/amd, lies 100 meV per atom below the crystal."]}, "run_times": {"this_property": ["r²SCAN single point with band energies, 6 runs (4 atoms, 196 k-points): from 3 s (bands at 1 k-point) to 6 s (bands at 320 k-points) on 4 vCPUs, summing to 29 s.", "BoltzTraP2, band interpolation and Boltzmann transport (4 atoms, 3 bands, 573 irreducible k-points): 11 s on 4 vCPUs (Intel Xeon).", "Together these used 2.7 vCPU-minutes."]}}